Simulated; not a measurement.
{"formula": "Rb3Ac3NpSe8", "space_group": "R-3m", "property": "Mössbauer parameters", "of": {"nucleus": "237Np"}, "method": {"name": "r²SCAN+rVV10", "program": "dft", "known_error": "In our tests its isomer shifts missed 6 measured ones by 6 mm/s on average, of a range of 92."}, "notes": ["The parameters are for atoms at rest. They are calculated with harder PAW data than usual. Velocities are for the γ ray of 59.54 keV. The coupling is eQVzz, for the ground level's tabulated quadrupole moment Q of +3886 mb (Stone, IAEA, INDC(NDS)-0833, 2021).", "The isomer shift is against NpAl₂, from the density at the nucleus by a straight line that is fitted to the measured shifts of 6 sites. So few sites, of which only one is in a metal, make the known error itself unsure. The one of Np(VI) was missed by 16 mm/s when it was left out of the fit. We haven't compared this nucleus's calculated couplings with measured ones.", "Spin–orbit coupling is left out, which can move the gradients at and beside Np. In our tests it moved some heavy elements' by next to nothing, and Bi's in Bi₂Se₃ by over half.", "The gradients are those of the magnetic state, whose order, uneven filling of the orbitals or slight distortion can give a site a gradient or an asymmetry that the structure's symmetry forbids.", "The remaining notes are on the crystal's structure and ground state.", "A partly filled 5f shell has several states in r²SCAN, and a calculation can end in one that is up to 0.1 eV per atom above the lowest, with another gap and another ranking of the magnetic orders.", "The ground state's moments on neptunium are the spins alone, without the orbital moments that spin–orbit coupling brings. The real moments on neptunium, and their order, may be quite different, or they may vanish.", "r²SCAN puts the filled 5f levels of neptunium too high and the empty ones too low, so the real gap may be much wider than r²SCAN's.", "With spin–orbit coupling a gap in r²SCAN+rVV10 is usually too narrow, so it needn't be nearer the real one than the gap without.", "r²SCAN+rVV10 can choose the wrong magnetic order, or give one to a crystal that really has none."], "caution": "The crystal's structure or ground state is in some doubt; see the notes after the results.", "values": {"sites": {"Np": {"isomer_shift_mm_per_s": 1, "quadrupole_coupling_mm_per_s": null}}}, "structure": {"cell": {"a": 8.984, "c": 23.934}, "sites": [["Rb", "9d", 0.5, 0, 0.5], ["Ac", "9e", 0.5, 0, 0], ["Np", "3a", 0, 0, 0], ["Se", "6c", 0, 0, 0.2627], ["Se", "18h", 0.154, 0.846, 0.0656]], "relaxed_in": "r²SCAN+rVV10", "starting_structure": "a calculated one from the Alexandria database"}, "ground_state": {"method": "r²SCAN+rVV10", "program": "dft", "energy_above_hull_meV_per_atom": 36, "magnetic_order": "antiferromagnetic"}, "notes_on_the_results": {"notes": ["At Np the calculation gives a quadrupole coupling eQVzz of +21.71 mm/s, from Vzz = +11.1 along c and η = 0.00, with Vzz in 10²¹ V/m².", "No quadrupole coupling is given as a value, since the f shell may be partly filled, and this calculation can't be relied on for which of its orbitals are filled.", "No hyperfine field is given, since at Np it usually comes mostly from the 5f electrons' orbital moment, which needs spin–orbit coupling.", "The remaining notes are on the crystal's structure and ground state.", "The ground state's band edges weren't searched for again with spin–orbit coupling, so its gap with that may be too wide."]}, "run_times": {"this_property": ["r²SCAN+rVV10 single point with electric field gradients (30 atoms, 36 k-points, spin-polarised, 800 eV cutoff): 9.9 min on 32 vCPUs (Intel Xeon)."]}}